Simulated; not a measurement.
{"formula": "TiSiS", "space_group": "P4/nmm", "property": "optical response and colour of a metal", "method": {"name": "r²SCAN", "program": "dft", "known_error": "In our tests on 21 metals, its reflectance near 633 nm missed the measured one by 4 percentage points in the median, but by 19 to 28 in copper, TiN and AuAl₂, and in an earlier test by 38 in VN."}, "notes": ["The spectrum is that of independent particles, without local fields or spin–orbit coupling. The free electrons' damping isn't calculated, but taken as 0.1 eV. The transitions between bands are smeared by 0.1 eV, and their lifetimes, which would smooth peaks and dips, are left out.", "A reflectance is a flat surface's at normal incidence, and the colour is that of its mirror reflection in daylight. They and ε are means over polarisations. The film is free-standing and has that mean ε, and the sunlight is AM1.5G. The sphere is far smaller than the wavelength, and a value for a range is a mean over photon energy. The dip is the lowest clear local minimum from 390 to 750 nm, and its place is only rough.", "The lowest plasmon is taken as the first energy at which ε₁ rises through zero with an ε₂ under 2, or under 5 if that zero is sharp. The strongest peak of energy loss can lie far higher. Over 8 eV ε₁ often grazes zero, so the plasmon can be many eV wide, and another zero could have counted. Its energy hasn't been tested against measurement."], "values": {"unscreened_plasma_energy_of_free_electrons_eV": 2.3, "least_unscreened_plasma_energy_over_polarisations_eV": 0.98, "polarisation_of_plasmon_and_onset": "across c", "lowest_plasmon_eV": 20.74, "interband_onset_eV": null, "reflectance_percent": {"450 nm": 47, "550 nm": 47, "633 nm": 50, "650 nm": 51}, "permittivity_at_633_nm": {"ε1": 11, "ε2": 21}, "dip_in_reflectance": {"wavelength_nm": 470, "reflectance_percent": 46}, "interband_ε2": {"0.5 eV": 15, "0.75 eV": 6.1, "1 eV": 10, "1.25 eV": 15, "1.5 eV": 15, "2 eV": 20, "3 eV": 18, "5 eV": 11}, "colour_CIELAB": {"L*": 74, "a*": 1, "b*": 1, "C*": 2}, "sunlight_absorbed_by_an_opaque_piece_percent": 52, "daylight_through_a_10_nm_film_percent": 23, "width_of_hyperbolic_range_eV": 0.22, "absorption_of_a_small_sphere_in_water_um2_per_um3": {"400 to 700 nm": 9.4, "700 to 1350 nm": 3.0}, "mean_interband_ε2_from_800_to_2500_nm": 11}, "structure": {"origin_choice": 2, "cell": {"a": 3.415, "c": 7.655}, "sites": [["Ti", "2c", 0.25, 0.25, 0.2691], ["Si", "2a", 0.75, 0.25, 0], ["S", "2c", 0.25, 0.25, 0.6219]], "relaxed_in": "r²SCAN", "starting_structure": "a calculated one from the Alexandria database"}, "ground_state": {"method": "r²SCAN", "program": "dft", "energy_above_hull_meV_per_atom": 40, "magnetic_order": "none"}, "notes_on_the_results": {"notes": ["The free electrons' plasma energy is 2.30 eV (2.7 across c and 1.0 along c). The plasmon is given for light polarised across c, where the crystal conducts best. That polarisation's ε₁ first rises through zero at 0.77 eV, but with an ε₂ of 7.6 that is too damped to count as a plasmon. The lowest zero that is sharp, or has little loss, is the plasmon at 20.74 eV.", "Up to 8 eV, the mean ε₂ of the transitions between bands has a local peak of 23 at 1.8 eV. For light polarised across c, the ε₂ of the transitions between bands is already over 1 at 0.3 eV, the lowest energy that is looked at, so no onset is given. A clear window, in which it stays under 1 just above the plasmon, is looked for only where the plasmon lies under 5 eV.", "Between 0.5 and 5 eV, a small sphere of it in water absorbs with its most prominent peak at 0.74 eV, where its cross-section for each volume is 7.0 μm² per μm³ and ε is −2.8 + 7.9i for the polarisation that absorbs most. By 5 eV that cross-section has risen further, to 41. The sphere's plasmon needs ε₁ near −3.5 and a small ε₂.", "From 0.46 eV to 0.68 eV the crystal is hyperbolic: ε₁ is negative for one polarisation and positive for another, and in both larger in size than ε₂. The loss matters least at 0.57 eV, where ε is −29 + 14i across c and 16 + 8.1i along c. Its lower end is set by the positive ε₁, and just beyond it ε is 12 + 12i along c. Its upper end is set by the negative ε₁, and just beyond it ε is −8.7 + 8.7i across c."]}, "run_times": {"this_property": ["r²SCAN single point with independent-particle optics (6 atoms, 648 k-points, 324-point k-mesh for the optics, 60 bands, k·p interpolation between the k-points): 25 s on 4 vCPUs (AMD EPYC)."]}}